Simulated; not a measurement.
{"formula": "KZnBr3·2H2O", "space_group": "P2_1/c", "property": "spin–orbit splittings at the band edges", "method": {"name": "r²SCAN with spin–orbit coupling", "program": "dft", "known_error": "In our tests on 11 semiconductors with no atom heavier than tellurium, r²SCAN's split-off energies were typically 5% under the measured ones (in Carrier and Wei, arXiv:cond-mat/0403409), while its gaps are usually too narrow, and its spin splittings have had only one test against measurement (Sakano et al., arXiv:1205.3005)."}, "notes": ["The bands, and so the gap, were made self-consistent with spin–orbit coupling, with no atom moved.", "The crystal has an inversion, which with time reversal keeps every level twofold, so no band's spins are split.", "The remaining notes are on the crystal's structure and ground state.", "The gap in r²SCAN is typically 20 to 30% too narrow, by our tests."], "structure": {"cell": {"a": 6.663, "b": 12.352, "c": 11.109, "beta": 116.49}, "sites": [["K", "4e", 0.2322, 0.1708, 0.4955], ["Zn", "4e", 0.502, 0.0743, 0.2422], ["O", "4e", 0.0777, 0.6855, 0.6813], ["O", "4e", 0.4009, 0.6879, 0.3531], ["H", "4e", -0.0018, 0.6383, 0.7149], ["H", "4e", 0.1457, 0.6373, 0.6411], ["H", "4e", 0.2739, 0.7353, 0.2936], ["H", "4e", 0.3632, 0.6584, 0.4215], ["Br", "4e", 0.1139, 0.107, 0.1698], ["Br", "4e", 0.2719, 0.6029, 0.0228], ["Br", "4e", 0.4266, 0.0996, 0.8267]], "relaxed_in": "r²SCAN", "starting_structure": "a calculated one from the Materials Project"}, "values": {"r²SCAN_gap_without_the_coupling_eV": 4.43, "r²SCAN_gap_with_the_coupling_eV": 4.31, "valence_top_at": "Γ", "conduction_bottom_at": "Γ", "valence_spin_splitting_meV": 0, "valence_spin_splitting_coefficient_α_eV_Å": 0, "conduction_spin_splitting_meV": 0, "conduction_spin_splitting_coefficient_α_eV_Å": 0}, "ground_state": {"method": "r²SCAN", "program": "dft", "energy_above_hull_meV_per_atom": 0, "magnetic_order": "none"}, "notes_on_the_results": {"notes": ["Without the coupling, neither edge is a threefold level that lies clear of the other bands, so no split-off energy is given."]}, "run_times": {"this_property": ["r²SCAN+SOC single point with band energies (44 atoms, 12 k-points, with a search for the band edges over many further k-points): 47 s on 16 vCPUs (AMD EPYC)."]}}